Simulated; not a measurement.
{"what": "Modifying a surface, as before an etch: added Br, on bare NiSi(010), in the setting Pnma, whose b is the shortest axis", "coverage": "1 Br atom in the cell, which is 0.9 per nm², or 1/4 for each (1×1) cell of the unreconstructed face", "series": "The coverage changes, through 1, 4, 8, 12 and 16 in the cell.", "method": "Plane-wave PAW DFT in our DFT code, with a smooth cutoff centred on 570 eV, a shifted 3×3 mesh, a dipole correction, and Gaussian smearing of 0.2 eV, extrapolated to zero. Slabs and gases were relaxed in r²SCAN+rVV10. RPBE and rev-vdW-DF2 are single points on the r²SCAN+rVV10 structures and lattice, and of those only rev-vdW-DF2 has dispersion. The cell keeps the untreated lattice, so a modified layer can be strained. Energies have no zero-point, thermal or spin–orbit terms, and none is a barrier. Each slab's energy had a search for lower electronic states, spin-polarised ones included. Each gas is the lowest of a few shapes, in each functional's own lowest spin, which needn't be the measured ground state.", "starting_surface": "Ni₄₀Si₄₀, over 112.9 Å². The slab was cut from the bulk crystal, with 5 atomic layers. The lowest 2 are held at the bulk's places. This five-layer slab takes a (1×2) distortion of up to 0.5 Å, which is calculated and not a measured one, and an adsorbate can change it.", "search": "Basin hopping with short anneals, on the learned potentials PET-MAD-XS and PET-MAD-S (1.6), which have no spin, tried 4,756 structures, with the added atoms on the surface, in its bonds and beneath it. The lowest structures with other added elements were also tried here, first on a learned potential. The surface's own atoms could move, but none was added or lost. A structure didn't count if a molecule had come off, if two like added atoms had bonded, if one lay among the held atoms, or if it stood over 6 Å above the starting top. DFT calculated 10 of them and relaxed 2, with PET-MAD-S choosing the optimiser's steps. DFT ranked them without spin, apart from the few that had a search for lower states, and then tried 1 of the others again with spin. The lowest in this cell needn't be the real surface's form, nor one that it can reach.", "known_errors": "This surface's values haven't been checked against measurements. On elemental metals, r²SCAN+rVV10 overbound 14 measured adatoms by a mean 12% of their bonds (0.41 eV), and RPBE erred by 5%. Against nine measured enthalpies of reactions among main-group gases, the bare electronic energies were off by a mean 2% (0.16 eV) in r²SCAN+rVV10, 8% in RPBE, 5% in rev-vdW-DF2 and 2% in HSE06. Against four of tungsten's fluorides, which also lack spin–orbit coupling, r²SCAN+rVV10 overbound by a mean 7% (0.9 eV). Removal energies haven't been checked against measurements, and aren't etch rates. They can jump by several eV between coverages, with how well the hole heals. Of about 1,600 whose remaining atoms another calculation also reached, a fifth were over 10% lower with the rest in its lowest known form. RPBE's removal energies can be far below the others'. In one test each on Si, TiN and HfO₂, relaxing the slabs in RPBE at its own volume raised them by 1, 5 and 19% (up to 0.65 eV), which closed under a fifth of that difference. A second search, twice as hard and from another seed, ended over 0.05 eV a cell above or below the first in 3 of 78 plain overlayers, and in 33 of 76 rebuilt layers. Those 33 differed by a median 3% of the mean reaction energy (0.04 eV), and four by over 10%. On the same structures and one k-point, VASP differed from our DFT code by a mean 0.7% in both 173 reaction energies (0.01 eV) and 100 removal energies (0.03 eV).", "lowest_structure_in_r²SCAN+rVV10": "The added atoms lie on the surface, and break none of its back bonds.", "reaction_energies_eV (negative is downhill)": [{"reaction": "1/2 Br₂(g) → Br(surface)", "mean_from_the_starting_surface": {"r²SCAN+rVV10": -2.24, "RPBE": -1.69, "rev-vdW-DF2": -1.99}, "methods_on_its_sign": "they agree"}, {"reaction": "Br(g) → Br(surface)", "mean_from_the_starting_surface": {"r²SCAN+rVV10": -3.41, "RPBE": -2.81, "rev-vdW-DF2": -3.23}, "methods_on_its_sign": "they agree"}, {"reaction": "HBr(g) → Br(surface) + 1/2 H₂(g)", "mean_from_the_starting_surface": {"r²SCAN+rVV10": -1.72, "RPBE": -1.21, "rev-vdW-DF2": -1.55}, "methods_on_its_sign": "they agree"}], "taking_off_an_atom": {"about": "The energy to take one atom of the surface into the gas, alone or with ligands from within 5 Å. PET-MAD-S ranked up to 12 unlike atoms that have enough within that reach, mostly with only their own and the nearest others, and DFT relaxed what the easiest of those left behind. That had no further search, so each value is an upper bound on its reaction's energy in this cell. A lone atom was taken from a modified site. Bonds and moves are net changes, since a like atom can drop into the hole. Only these products were tried.", "from_the_starting_surface": [{"leaves_as": "Ni(g)", "its_unpaired_electrons_in_r²SCAN+rVV10": 2, "energy_eV": {"r²SCAN+rVV10": 5.79, "RPBE": 5.2, "rev-vdW-DF2": 5.89}, "methods_on_the_sign": "they agree", "bonds_cut": {"Ni–Si": 4}, "atoms_tried": 3, "largest_move_of_the_rest_Å": 0.39, "with_the_rest_in_its_lowest_known_form": {"about": "Another calculation reached a lower structure of the remaining atoms, by taking NiO off the surface with added O (1 in the cell). Getting there from this one may take several hops, which weren't calculated.", "energy_eV": {"r²SCAN+rVV10": 5.63, "RPBE": 5.11, "rev-vdW-DF2": 5.75}}}]}, "the_modified_layer": {"about": "All in r²SCAN+rVV10, as means over each group. For the surface's own atoms, two numbers are the values before and after the modification. Bonds are judged by distance. A back bond joins two of the starting surface's atoms, other than H and terminal groups, and counts as broken once it's 25% longer or another atom has gone into it. ICOHP (more negative for a stronger covalent bond, and not a bond energy) and the bond order ICOBI come from our DFT code's own, still provisional projection, and compare only between bonds of the same elements. Bader's charges are left out where their basins are in doubt. Löwdin's depend on the projection, and show only trends.", "added_atoms": [{"atoms": "1 Br, bonded to 1 Si", "height_over_those_Å": 2.11, "Bader_charge_e": -0.69, "Löwdin_charge_e": -0.18, "Br–Si": {"length_Å": 2.266, "ICOHP_eV": -5.8, "ICOBI": 0.83}}], "lowest_and_highest_added_atom_over_the_starting_top_Å": [2.23, 2.23], "mean_distance_to_the_nearest_like_added_atom_Å": {"Br": 10.18}, "the_surface's_atoms": [{"atoms": "1 Si, bonded to 1 Br of the added atoms", "rise_Å": 0.12, "Bader_charge_e": [0.28, 0.77], "change_of_Löwdin_charge_e": 0.21, "back_bonds_an_atom": {"before": 5.0, "kept": 5.0}, "kept_back_bonds": {"to": "Ni, Si", "length_Å": [2.349, 2.394], "ICOHP_eV": [-2.53, -2.34], "ICOBI": [0.413, 0.365]}}], "broken_back_bonds_in_the_cell": 0}, "levels_eV": {"work_function_before_and_after": {"r²SCAN+rVV10": [4.78, 4.94], "RPBE": [4.55, 4.71], "rev-vdW-DF2": [4.87, 5.03]}, "its_change": {"r²SCAN+rVV10": 0.16, "RPBE": 0.17, "rev-vdW-DF2": 0.16}}, "other_structures": {"others_that_r²SCAN+rVV10_relaxed_to_within_0.01_to_0.2_eV_a_cell": 0}, "structure": {"about": "Relaxed in r²SCAN+rVV10, in Cartesian Å, and without its 32 deepest atoms.", "cell": [[10.179, 0.0, 0.0], [0.0, 11.095, 0.0], [0.0, 0.0, 26.0]], "added": ["Br 1.98 1.99 10.85"], "others": ["Si 1.58 2.71 8.74", "Si 9.23 0.00 8.62", "Ni 7.53 9.67 8.62", "Ni 2.42 9.65 8.61", "Ni 10.07 4.21 8.60", "Si 6.67 2.78 8.59", "Ni 4.96 4.19 8.58", "Si 4.12 11.07 8.58", "Si 9.36 6.43 8.57", "Si 1.71 7.42 8.57", "Si 6.82 7.44 8.57", "Si 4.25 6.42 8.55", "Ni 10.10 8.92 8.50", "Ni 5.01 8.91 8.50", "Ni 2.45 4.96 8.49", "Ni 7.57 4.94 8.48", "Ni 0.02 1.67 7.28", "Ni 5.08 1.67 7.26", "Ni 7.64 1.10 7.26", "Ni 2.55 1.09 7.20", "Si 3.45 3.29 7.20", "Si 6.05 10.54 7.17", "Si 0.95 10.55 7.16", "Si 8.60 3.30 7.16", "Si 8.51 8.71 6.90", "Si 3.41 8.71 6.90", "Si 5.97 5.17 6.90", "Si 0.88 5.17 6.90", "Ni 7.67 6.61 6.60", "Ni 0.03 7.27 6.60", "Ni 5.12 7.26 6.60", "Ni 2.58 6.62 6.59", "Si 9.26 0.58 5.44", "Si 6.71 2.20 5.43", "Si 4.17 0.57 5.42", "Si 1.62 2.20 5.41", "Ni 2.47 4.39 5.38", "Ni 5.03 3.71 5.38", "Ni 10.12 3.72 5.37", "Ni 7.58 10.15 5.36", "Ni 2.48 10.15 5.36", "Ni 5.02 9.47 5.36", "Ni 7.56 4.40 5.36", "Ni 10.10 9.47 5.35", "Si 4.18 5.83 5.19", "Si 6.72 8.03 5.19", "Si 9.27 5.84 5.18", "Si 1.63 8.04 5.18"]}, "run_times": ["r²SCAN+rVV10 relaxation of the starting surface in our DFT code, with other functionals' single points (80 atoms): 3,146 s on 16 vCPUs (Intel Xeon).", "r²SCAN+rVV10 relaxations of a gas in our DFT code, with other functionals' single points, 5 runs (1 to 2 atoms): 29 to 625 s each on 8 vCPUs (AMD EPYC).", "r²SCAN+rVV10 relaxations with the treatment undone, in our DFT code (80 atoms): 195 s on 32 vCPUs (AMD EPYC 9755).", "r²SCAN+rVV10 relaxations of the surfaces that products leave behind, in our DFT code, with other functionals' single points (79 atoms): 815 s on 32 vCPUs (Intel Xeon).", "basin hopping on the learned potentials PET-MAD-XS and PET-MAD-S (1.6), 2 runs (81 atoms): 1,147 to 1,207 s each on 16 vCPUs (AMD EPYC, Intel Xeon).", "r²SCAN+rVV10 relaxations of a coverage's candidates in our DFT code, with other functionals' single points, 2 runs (81 atoms): 866 to 3,446 s each on 32 vCPUs (AMD EPYC 9755, Intel Xeon).", "relaxations with a learned potential, and not DFT (81 atoms): 1 s on one shared H100.", "a look for atoms to remove, on the learned potential PET-MAD-S (1.6): 2 s on 32 vCPUs (Intel Xeon)."]}